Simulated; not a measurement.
{"material": "amorphous ZrO₂", "defect": "Zn in place of Zr", "method": "These results are calculated by density functional theory, in the hybrid HSE06 unless a key names another functional. The film is modelled by 6 periodic cells, with no surface, which were chosen from 12 for a low energy and a wide gap. First the learned potential PET-MAD-S 1.6 quenched them from the melt at about 70 K/ps, with springs to keep hot anions from pairing. r²SCAN then aged each by keeping whichever of over 100 local disturbances lowered it, and r²SCAN+rVV10 relaxed it to zero stress. Plain r²SCAN then relaxed its atoms once more. Each site is a random Zr atom of a cell. The film only relaxes about the defect, and isn't melted or annealed with it, so an impurity that was there during growth may be bonded otherwise. Our plane-wave PAW DFT code relaxed each charge at fixed volume and spin, first in r²SCAN (500 eV) from distorted starts and from the neighbouring charges' structures, and then in HSE06 (450 eV) from the best of those, at Γ. Spin–orbit coupling and zero-point motion are left out. Charged cells have Kumagai and Oba's correction, and vertical levels that of Gake et al., both in our own code, with the film's dielectric constants from perturbation theory in r²SCAN, at Γ in one to three of its cells.", "known_error": "In our tests, mostly on vacancies, H and main-group guests in oxides and nitrides, a site's thermodynamic level in HSE06 moved by 0.05 eV in VASP at the same structures (root mean square), by 0.2 in a cell four times as large, and by 0.2 with 60% more starts, which moved a mean of six sites by 0.1. Most hardly moved, and a few by 1 eV or more. Those starts moved HSE06's vertical levels by 0.4 eV, and formation energies in both HSE06 and r²SCAN by 0.2, apart from two sites in Si₃N₄. Where we compared them, HSE06's gaps of such cells lay from about 1.5 eV under measured ones (SiO₂ and AlN) to about 1 over (Nb₂O₅), so whether a level near an edge is in a real film's gap isn't settled.", "check_against_measurements": "In HSE06, eleven vertical levels in amorphous oxides were 0.9 eV from measured absorption, photoemission and detrapping energies (root mean square), which misses our bar of 0.6, though an absorption also has the attraction that these leave out. The error in a change was 1.2 eV, against 2.1 for predicting none. HSE06's thermodynamic levels in two silicate glasses failed against redox potentials in melts: under 80% of pairs were in order, and changes were worse than predicting none. A melt compensates each charge and these cells don't, and the errors follow the defect's charge, by about 1 eV for each unit.", "definitions": "A level is the Fermi level at which two relaxed charges are equal in energy, whatever barrier lies between them. A vertical level keeps the atoms of its first charge, and has no attraction between electron and hole. Each method's edges are its own highest filled and lowest empty levels of the same cell with nothing added. They can be tail states, and they and the film's own traps can lie on the miscoordinated atoms that a fast quench leaves. U is the level at which a charge gains an electron less that at which it loses one. It is given only at sites where every carrier is on or beside the defect, and the spin on the Zn changes in both steps with no bond between anions made or broken, so its mean needn't be the difference of the mean levels. A carrier counts as spread if under about half of it lies in a sphere of 15 atoms' volume. So small a cell can't hold a shallow, hydrogen-like state. A state with no unpaired electron is spin-restricted. Each method has its own state of each charge, which is the lowest that it found, except that one with a spread carrier has to be 0.7 eV lower to count, and one with a carrier trapped elsewhere 0.5 eV. Charges that weren't tried can be lower, as the film itself can trap further carriers. A bond is any contact within 0.45 Å of the covalent radii's sum that no third atom bridges at over 80°. Formation energies have the Fermi level at the method's own valence edge, and exchange atoms with hcp Zn and ω-Zr. They leave out what the glass itself gained, where undoing the defect shows a gain. If the Zn held all the change, its formal valence would be the charge plus 4. An atom's spin or share is that in its Voronoi cell.", "charges_tried": ["0", "−1", "−2"], "site": "6 of 6", "place_angstrom": [3.33, 10.3, 8.94], "bonds_of_the_Zr_that_was_there_in_r2scan": "O at 2.05, O at 2.06, O at 2.08, O at 2.10, O at 2.13, O at 2.15, O at 2.78 Å", "the_host_cells_atoms_by_number_of_bonds_in_r2scan": {"O": {"2": 3, "3": 46, "4": 23}, "Zr": {"5": 1, "6": 15, "7": 19, "8": 1}}, "structure_before_relaxing_made_from_the_r2scan_host": {"lattice_angstrom": [[10.994, 0.081, 0.074], [0.081, 10.905, 0.126], [0.074, 0.126, 11.398]], "positions_angstrom": {"O1": [4.86, 6.27, 2.72], "O2": [1.33, 9.78, 9.16], "O3": [1.56, 4.63, 2.19], "O4": [8.63, 9.08, 5.44], "O5": [1.15, 8.59, 0.86], "O6": [3.17, 3.55, 7.18], "O7": [1.29, 1.63, 1.76], "O8": [3.25, 0.79, 4.55], "O9": [8.78, 1.88, 11.35], "O10": [1.94, 6.89, 8.3], "O11": [4.23, 0.2, 7.14], "O12": [4.74, 4.0, 4.58], "O13": [1.36, 8.25, 5.72], "O14": [10.68, 7.02, 3.38], "O15": [9.12, 9.49, 0.29], "O16": [6.85, 5.17, 5.95], "O17": [9.93, 2.84, 2.06], "O18": [4.96, 5.86, 8.53], "O19": [7.55, 9.6, 9.31], "O20": [2.74, 5.62, 5.71], "O21": [7.05, 10.8, 6.62], "O22": [7.15, 7.21, 10.56], "O23": [6.08, 8.7, 4.34], "O24": [2.41, 1.27, 8.63], "O25": [8.53, 10.79, 3.04], "O26": [8.61, 3.41, 7.22], "O27": [5.68, 0.13, 3.44], "O28": [7.58, 5.42, 1.07], "O29": [0.25, 1.06, 4.26], "O30": [7.29, 3.99, 10.38], "O31": [9.87, 10.48, 9.27], "O32": [3.7, 9.11, 5.3], "O33": [3.99, 8.4, 8.26], "O34": [10.1, 6.32, 1.08], "O35": [4.88, 6.81, 5.82], "O36": [9.74, 4.17, 11.08], "O37": [2.22, 6.03, 0.09], "O38": [5.79, 3.35, 7.77], "O39": [5.4, 1.76, 5.48], "O40": [8.26, 4.4, 3.23], "O41": [3.13, 10.69, 11.05], "O42": [10.56, 3.95, 4.82], "O43": [4.65, 7.76, 10.76], "O44": [3.84, 3.52, 2.21], "O45": [0.65, 4.57, 8.17], "O46": [1.56, 3.14, 10.99], "O47": [7.77, 1.54, 8.84], "O48": [0.28, 0.12, 0.01], "O49": [0.97, 2.34, 6.91], "O50": [8.19, 2.13, 5.07], "O51": [9.76, 0.25, 6.69], "O52": [10.43, 7.45, 10.1], "O53": [6.68, 10.76, 0.66], "O54": [9.17, 5.47, 8.89], "O55": [4.88, 5.27, 11.4], "O56": [10.93, 6.08, 6.26], "O57": [7.51, 7.74, 2.2], "O58": [3.2, 4.48, 9.71], "O59": [2.13, 3.36, 4.54], "O60": [9.99, 8.19, 7.39], "O61": [2.49, 6.91, 3.2], "O62": [8.65, 6.5, 4.8], "O63": [4.62, 2.54, 10.69], "O64": [10.85, 9.64, 4.29], "O65": [10.77, 2.22, 9.39], "O66": [2.59, 9.57, 2.97], "O67": [6.43, 2.47, 2.07], "O68": [5.2, 10.3, 9.78], "O69": [3.85, 0.82, 1.68], "O70": [1.78, 10.8, 6.7], "O71": [5.13, 8.7, 1.71], "O72": [6.96, 8.06, 7.41], "Zr73": [1.81, 3.17, 8.94], "Zr74": [4.86, 4.76, 6.45], "Zr75": [8.81, 6.31, 2.68], "Zr76": [0.59, 2.77, 3.28], "Zr77": [10.78, 2.15, 0.3], "Zr78": [8.27, 11.0, 10.63], "Zr79": [2.06, 10.68, 1.35], "Zr80": [8.59, 9.63, 7.56], "Zr81": [4.85, 0.69, 11.36], "Zr82": [5.99, 8.37, 9.26], "Zr83": [1.09, 4.3, 6.12], "Zr84": [8.92, 3.3, 9.26], "Zr85": [1.01, 6.73, 1.73], "Zr86": [5.31, 10.55, 5.5], "Zr87": [2.97, 1.64, 6.38], "Zr88": [1.74, 10.13, 4.79], "Zr89": [10.83, 6.56, 8.28], "Zr90": [9.38, 0.24, 4.6], "Zr91": [4.16, 8.17, 3.35], "Zr92": [8.58, 4.17, 5.24], "Zr93": [4.9, 2.08, 3.3], "Zr94": [6.91, 7.29, 5.61], "Zr95": [7.09, 1.93, 6.89], "Zr96": [8.93, 6.11, 10.81], "Zr97": [6.99, 9.75, 2.47], "Zr98": [0.28, 0.51, 7.99], "Zr99": [10.95, 9.33, 10.79], "Zr100": [10.35, 7.87, 5.25], "Zr101": [8.01, 3.36, 1.32], "Zr102": [2.94, 4.11, 0.49], "Zr103": [3.01, 7.53, 6.56], "Zr104": [3.26, 4.99, 3.58], "Zr105": [5.44, 4.09, 9.67], "Zr106": [3.37, 6.56, 9.74], "Zr107": [5.81, 6.78, 0.9], "Zn108": [3.33, 10.3, 8.94]}}, "gap_in_hse06_ev": 5.24, "gap_in_r2scan_ev": 4.07, "levels": [{"charges": "0/−1", "above_valence_edge_in_hse06_ev": 1.93, "below_conduction_edge_in_hse06_ev": 3.31, "above_valence_edge_in_r2scan_ev": 0.97, "notes_on_hse06": ["Here the spin changes on the atoms beside the Zn, and hardly on the Zn itself."]}, {"charges": "−1/−2", "above_valence_edge_in_hse06_ev": 1.49, "below_conduction_edge_in_hse06_ev": 3.75, "above_valence_edge_in_r2scan_ev": 0.79, "notes_on_hse06": ["Here the spin changes on the atoms beside the Zn, and hardly on the Zn itself."]}, {"charges": "0/−2", "above_valence_edge_in_hse06_ev": 1.71, "below_conduction_edge_in_hse06_ev": 3.53, "above_valence_edge_in_r2scan_ev": 0.88}], "vertical_levels": [{"from_charge": "−1", "to_charge": "−2", "above_valence_edge_in_hse06_ev": 3.15, "below_conduction_edge_in_hse06_ev": 2.09}, {"from_charge": "−2", "to_charge": "−1", "above_valence_edge_in_hse06_ev": 0.18, "below_conduction_edge_in_hse06_ev": 5.06}], "states_in_hse06": [{"charge": "0", "unpaired_electrons": 0, "carriers": "on or beside the defect", "lowest_of_the_charges_tried_at_fermi_levels": "below 1.71 eV", "formation_energy_in_r2scan_ev": 9.18, "bonds_of_the_added_Zn": "O at 2.02, O at 2.08, O at 2.08, O at 2.10, O at 2.10 Å", "new_bonds_between_anions": ["O19–O68 at 1.44 Å"], "other_minima": [{"uncorrected_energy_over_this_in_hse06_ev": 0.88, "unpaired_electrons": 2, "carriers": "some trapped elsewhere in the film"}], "unpaired_electrons_tried_in_either_method": [0, 2], "starts": {"HSE06": 3, "r²SCAN": 16}, "largest_force_ev_per_angstrom": 0.012, "relaxed_positions_of_atoms_that_moved_over_0.15_angstrom": {"O2": [1.17, 9.78, 9.05], "O11": [4.12, 0.07, 7.14], "O18": [5.1, 5.99, 8.73], "O19": [7.15, 9.81, 9.41], "O31": [9.68, 10.38, 9.22], "O35": [4.91, 6.8, 6.02], "O41": [3.35, 10.52, 10.91], "O68": [5.75, 10.13, 9.56], "O69": [3.89, 0.82, 1.52], "O70": [1.6, 10.88, 6.58], "Zr79": [2.15, 10.63, 1.19], "Zr82": [5.92, 8.02, 9.2], "Zn108": [3.14, 10.18, 8.87]}}, {"charge": "−1", "unpaired_electrons": 1, "carriers": "on or beside the defect", "formation_energy_in_r2scan_ev": 10.15, "correction_included_in_hse06_ev": 0.22, "bonds_of_the_added_Zn": "O at 2.04, O at 2.08, O at 2.11, O at 2.16, O at 2.17, O at 2.18 Å", "atoms_with_most_spin": [{"atom": "O68", "spin": 0.77, "from_the_added_atom_angstrom": 2.2, "bonds": "Zr at 2.18, Zn at 2.18, Zr at 2.21 Å"}, {"atom": "O19", "spin": 0.13, "from_the_added_atom_angstrom": 4.1, "bonds": "Zr at 2.02, Zr at 2.08, Zr at 2.10 Å"}], "other_minima": [{"uncorrected_energy_over_this_in_hse06_ev": 0.31, "unpaired_electrons": 1}, {"uncorrected_energy_over_this_in_hse06_ev": 0.37, "unpaired_electrons": 1}], "unpaired_electrons_tried_in_either_method": [1], "starts": {"HSE06": 5, "r²SCAN": 11}, "largest_force_ev_per_angstrom": 0.015, "relaxed_positions_of_atoms_that_moved_over_0.15_angstrom": {"O19": [7.35, 9.73, 9.26], "O41": [3.26, 10.6, 11.07], "O70": [1.66, 10.86, 6.6]}}, {"charge": "−2", "unpaired_electrons": 0, "lowest_of_the_charges_tried_at_fermi_levels": "above 1.71 eV", "formation_energy_in_r2scan_ev": 10.94, "correction_included_in_hse06_ev": 0.6, "bonds_of_the_added_Zn": "O at 2.05, O at 2.05, O at 2.09, O at 2.16, O at 2.20, O at 2.24 Å", "unpaired_electrons_tried_in_either_method": [0], "starts": {"HSE06": 3, "r²SCAN": 8}, "largest_force_ev_per_angstrom": 0.018, "relaxed_positions_of_atoms_that_moved_over_0.15_angstrom": {"O18": [4.91, 5.73, 8.46], "O33": [4.04, 8.26, 8.28], "O70": [1.66, 10.87, 6.6]}}]}